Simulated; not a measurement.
{"formula": "KCuF3", "space_group": "I4/mcm", "property": "the electronic and static permittivities, Born charges and optical vibrations at Γ", "method": {"name": "the dielectric response, starting from the crystal as relaxed in r²SCAN0", "program": "our DFT code", "run_in": "r²SCAN, with HSE06's ε∞", "as_run": ["A magnet's response isn't set up here in r²SCAN0, so the crystal was relaxed again in r²SCAN. Its cell is then 1.0% larger, and its gap on the k-mesh is 1.27 eV."], "in_general": "Perturbation theory gives the electronic permittivity and, except in most magnets, the Born charges. Where it can't take the ground state's functional, another stands in. Harmonic vibrations give the ions' part. Against measurements, r²SCAN's electronic permittivity was typically 5% off (HSE06's 2%), at worst 31% high or 66% low, and the top frequency 3%. Across 120 crystals, r²SCAN's static permittivity was typically 4% off below 20, and 21% above. Our DFT code gives the electrons' response and force constants. A repeat uses VASP. Our own scripts take slopes where runs give only forces or Berry phases, impose symmetry and sum rules, find the modes, and apply Gonze and Lee's formulas.", "caveats": ["Our DFT code calculated the vibrations at Γ and the Born charges in r²SCAN, from the forces and the Berry phases with atoms moved, for the relaxed crystal, in its magnetic order. Perturbation theory here doesn't take that functional with spin, so the electronic permittivity is HSE06's, on the same structure. In our tests HSE06's electronic permittivity was 5% below the measured one in MnO, and 7 to 25% below PBEsol+U's in four oxides."]}, "notes": ["A magnet's response isn't set up here in r²SCAN0, so the crystal was relaxed again in r²SCAN. Its cell is then 1.0% larger, and its gap on the k-mesh is 1.27 eV.", "Our DFT code calculated the vibrations at Γ and the Born charges in r²SCAN, from the forces and the Berry phases with atoms moved, for the relaxed crystal, in its magnetic order. Perturbation theory here doesn't take that functional with spin, so the electronic permittivity is HSE06's, on the same structure. In our tests HSE06's electronic permittivity was 5% below the measured one in MnO, and 7 to 25% below PBEsol+U's in four oxides."], "structure": {"cell": {"a": 5.804, "c": 7.801}, "sites": [["K", "4a", 0, 0, 0.25], ["Cu", "4d", 0, 0.5, 0], ["F", "4b", 0, 0.5, 0.25], ["F", "8h", 0.2284, 0.7284, 0]], "relaxed_in": "r²SCAN0", "starting_structure": "a measured one from the Crystallography Open Database"}, "values": {"electronic_permittivity": "2.34 (in HSE06, on the structure from r²SCAN)", "static_permittivity": 6.6, "refractive_index": "1.53 (in HSE06, on the structure from r²SCAN)", "birefringence": "0.023 (in HSE06, on the structure from r²SCAN)", "lowest_optical_vibration_at_Γ_in_cm⁻¹": "56 (in r²SCAN)", "highest_vibration_at_Γ_without_the_longitudinal_shift_in_cm⁻¹": "496 (in r²SCAN)", "highest_vibration_at_Γ_with_the_longitudinal_shift_in_cm⁻¹": 565}, "notes_on_the_results": {"notes": ["Electronic permittivity ε∞, with the ions held: 2.32 in the plane of a and b and 2.39 along c, with a mean of 2.34. Well below the gap and above the vibrations, the mean gives a refractive index of 1.530, and the birefringence is 0.023, with the higher index for a field along c.", "Born charges in e, as means over directions: K +1.20, Cu +2.11 (principal values +1.60, +2.29 and +2.44), F1 −1.08 (principal values −1.86, −0.69 and −0.69), F2 −1.11 (principal values −1.71, −0.83 and −0.81).", "Static permittivity, with the ions free and the cell held: 6.82 in the plane of a and b and 6.26 along c, with a mean of 6.63. Of the 4.29 that the ions add to the mean, 1.58 comes from the vibration at 126 cm⁻¹ (kinetic energy 73% K, 15% F and 12% Cu), 0.73 from that at 199 cm⁻¹ (55% Cu and 45% F) and 0.59 from that at 129 cm⁻¹ (75% K and 15% Cu). The polar vibrations' mean frequency, weighted by what each adds and taken over inverse squares, is 158 cm⁻¹.", "Optical vibrations at Γ, without the longitudinal shift, run from 56 to 496 cm⁻¹, and number 27. The lowest one's kinetic energy is 99% F, and the highest one's 100% F. With the field that a long polar wave brings, the highest frequency in any direction is 565 cm⁻¹, and that vibration's kinetic energy is 78% F and 21% Cu.", "For comparison, the crystal was relaxed again and calculated wholly in PBEsol, with a U of 7 eV on Cu. Its volume there is 1.0% larger. That gives a mean electronic permittivity of 2.64 and a static one of 8.57, with the lowest vibration at 1i cm⁻¹."]}, "run_times": {"this_calculation": ["Our DFT code, r²SCAN single point (20 atoms, 36 k-points, spin-polarised): 9 s on 4 vCPUs (AMD EPYC).", "Our DFT code, r²SCAN single point (20 atoms, 150 k-points, spin-polarised): 6 s on 16 vCPUs (AMD EPYC).", "Our DFT code, r²SCAN relaxation (20 atoms, 36 k-points, spin-polarised, 6 steps): 6 s on 16 vCPUs (AMD EPYC).", "Our DFT code, r²SCAN single point with band energies, 2 runs (20 atoms, 150 k-points, spin-polarised): 9 s (bands at 27 k-points) and 11 s (bands at 45 k-points) on 16 vCPUs (AMD EPYC).", "Our DFT code, r²SCAN finite-difference Γ-point phonons with their ground state (20 atoms, 96 k-points, spin-polarised): 9.4 min on 16 vCPUs (Intel Xeon).", "Our DFT code, r²SCAN single point with Berry-phase polarisation, 10 runs (20 atoms, 245 k-points, spin-polarised): 46 s to 3.4 min each on 16 vCPUs (AMD EPYC), summing to 19 min.", "Our DFT code, HSE06 single point (20 atoms, 36 k-points, spin-polarised): 22 s on 16 vCPUs (AMD EPYC).", "Our DFT code, HSE06 DFPT permittivity and Born charges with their ground state (20 atoms, 36 k-points, spin-polarised): 6.1 min on 32 vCPUs (AMD EPYC).", "Our DFT code, PBEsol+U single point, 5 runs (20 atoms, spin-polarised): from 7 s (36 k-points) to 16 s (150 k-points) on 4 vCPUs (Intel Xeon), summing to 44 s.", "Our DFT code, PBEsol+U search for the lowest filling of the orbitals, 2 runs (20 atoms, 8 k-points, spin-polarised, light settings): 4 to 9 s each on 4 vCPUs (Intel Xeon).", "Our DFT code, PBEsol+U relaxation (20 atoms, 36 k-points, spin-polarised, 6 steps): 14 s on 4 vCPUs (Intel Xeon).", "Our DFT code, PBEsol+U single point with band energies, 2 runs (20 atoms, 150 k-points, spin-polarised): 15 s (bands at 45 k-points) and 24 s (bands at 17 k-points) on 16 vCPUs (AMD EPYC).", "Our DFT code, PBEsol+U DFPT Γ-point phonons, permittivity and Born charges with their ground state (20 atoms, 64 k-points, 64-point k-mesh for the field's response in a reduced basis, spin-polarised): 7.3 min on 16 vCPUs (AMD EPYC).", "Together these used 13 vCPU-hours."]}}